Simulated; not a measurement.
{"formula": "V2CAs", "space_group": "P6_3/mmc", "property": "magnetic order and moments", "units": {"net spin moment": "μB per formula unit", "spin moment of V": "μB"}, "notes": ["An atom's calculated moment is the spin within a sphere whose radius is about 0.4 of its shortest bond. That isn't what is measured: in an ionic crystal it leaves out part of the ion's spin, a tenth in one test. So no difference from a measured moment is worked out.", "A ground state's magnetic order is among collinear orders.", "A ground state's net spin moment is of the spins alone.", "A ground state's spin moment of V is of the spin within an atomic sphere.", "A hybrid's magnetic order is among a few collinear orders from r²SCAN's search.", "The starting structure is a calculated one from the Materials Project, with 8 atoms in the primitive cell.", "The ground states with a U are in PBE+U (U = 2.4 eV on V).", "Each ground state has the lowest of a few collinear magnetic orders, which needn't be the real crystal's.", "A method without structure_from relaxed the crystal itself. Its time sums all of its runs on this crystal, with any search of magnetic orders. A method with structure_from starts from that ground state, whose runs its time leaves out, and so does one with relaxed_again_from, which then relaxes the crystal by its own method. Runs on elements and free atoms, which many crystals share, are mostly left out too. Machines differ, so like runs' times can differ severalfold. K-points are counted before symmetry."], "calculated": {"the local density approximation": [{"method": "LDA", "program": "our DFT code", "values": {"magnetic order": "none", "net spin moment": 0.0, "spin moment of V": 0.0}, "vCPU_hours": 0.14, "longest_run": "Our DFT code, LDA single point with band energies (8 atoms, 676 k-points, bands at 204 k-points): 24 s on 4 vCPUs (AMD EPYC)"}], "GGAs": [{"method": "AM05", "program": "VASP 6.6.1", "values": {"magnetic order": "none", "net spin moment": 0.0, "spin moment of V": 0.0}}, {"method": "BLYP", "program": "our DFT code", "values": {"magnetic order": "none", "net spin moment": 0.0, "spin moment of V": 0.0}, "vCPU_hours": 0.15, "longest_run": "Our DFT code, BLYP single point (16 atoms, 216 k-points, spin-polarised, light settings): 24 s on 4 vCPUs (AMD EPYC)"}, {"method": "PBE", "program": "our DFT code", "values": {"magnetic order": "none", "net spin moment": 0.0, "spin moment of V": 0.0}, "vCPU_hours": 0.14, "longest_run": "Our DFT code, PBE single point (16 atoms, 216 k-points, spin-polarised, light settings): 18 s on 4 vCPUs (AMD EPYC)"}, {"method": "PBEsol", "program": "our DFT code", "values": {"magnetic order": "none", "net spin moment": 0.0, "spin moment of V": 0.0}, "vCPU_hours": 0.13, "longest_run": "Our DFT code, PBEsol single point (16 atoms, 288 k-points, spin-polarised, light settings): 14 s on 4 vCPUs (AMD EPYC)"}, {"method": "revPBE", "program": "our DFT code", "values": {"magnetic order": "none", "net spin moment": 0.0, "spin moment of V": 0.0}, "vCPU_hours": 0.15, "longest_run": "Our DFT code, revPBE single point with band energies (8 atoms, 676 k-points, bands at 204 k-points): 26 s on 4 vCPUs (AMD EPYC)"}, {"method": "RPBE", "program": "our DFT code", "values": {"magnetic order": "none", "net spin moment": 0.0, "spin moment of V": 0.0}, "vCPU_hours": 0.13, "longest_run": "Our DFT code, RPBE single point (16 atoms, 216 k-points, spin-polarised, light settings): 25 s on 4 vCPUs (AMD EPYC)"}], "GGAs with dispersion forces": [{"method": "BEEF-vdW", "program": "VASP 6.6.1", "values": {"magnetic order": "none", "net spin moment": 0.0, "spin moment of V": 0.0}}, {"method": "optB86b-vdW", "program": "VASP 6.6.1", "values": {"magnetic order": "none", "net spin moment": 0.0, "spin moment of V": 0.0}}, {"method": "optB88-vdW", "program": "VASP 6.6.1", "values": {"magnetic order": "none", "net spin moment": 0.0, "spin moment of V": 0.0}}, {"method": "PBE+D3", "program": "our DFT code", "values": {"magnetic order": "none", "net spin moment": 0.0, "spin moment of V": 0.0}, "vCPU_hours": 0.16, "longest_run": "Our DFT code, PBE+D3 single point (16 atoms, 288 k-points, spin-polarised, light settings): 30 s on 4 vCPUs (AMD EPYC)"}, {"method": "rev-vdW-DF2", "program": "VASP 6.6.1", "values": {"magnetic order": "none", "net spin moment": 0.0, "spin moment of V": 0.0}}, {"method": "revPBE+D3", "program": "our DFT code", "values": {"magnetic order": "none", "net spin moment": 0.0, "spin moment of V": 0.0}, "vCPU_hours": 0.14, "longest_run": "Our DFT code, revPBE+D3 single point (16 atoms, 288 k-points, spin-polarised, light settings): 14 s on 4 vCPUs (AMD EPYC)"}, {"method": "rVV10", "program": "VASP 6.6.1", "values": {"magnetic order": "none", "net spin moment": 0.0, "spin moment of V": 0.0}}, {"method": "vdW-DF-cx", "program": "VASP 6.6.1", "values": {"magnetic order": "none", "net spin moment": 0.0, "spin moment of V": 0.0}}, {"method": "vdW-DF2", "program": "VASP 6.6.1", "values": {"magnetic order": "none", "net spin moment": 0.0, "spin moment of V": 0.0}}, {"method": "vdW-DF3-opt2", "program": "VASP 6.6.1", "values": {"magnetic order": "none", "net spin moment": 0.0, "spin moment of V": 0.0}}], "meta-GGAs": [{"method": "LAK", "program": "VASP 6.6.1", "values": {"magnetic order": "none", "net spin moment": 0.0, "spin moment of V": 0.0}}, {"method": "MS2", "program": "VASP 6.6.1", "values": {"magnetic order": "none", "net spin moment": 0.0, "spin moment of V": 0.0}}, {"method": "OFR2", "program": "VASP 6.6.1", "values": {"magnetic order": "none", "net spin moment": 0.0, "spin moment of V": 0.0}}, {"method": "revTPSS", "program": "VASP 6.6.1", "values": {"magnetic order": "none", "net spin moment": 0.0, "spin moment of V": 0.0}}, {"method": "r²SCAN", "program": "our DFT code", "values": {"magnetic order": "none", "net spin moment": 0.0, "spin moment of V": 0.0}, "vCPU_hours": 0.22, "longest_run": "Our DFT code, r²SCAN single point with band energies (8 atoms, 676 k-points, bands at 204 k-points): 16 s on 4 vCPUs (AMD EPYC)"}, {"method": "r²SCAN", "program": "VASP 6.6.1", "values": {"magnetic order": "none", "net spin moment": 0.0, "spin moment of V": 0.0}}, {"method": "r²SCAN+D3", "program": "our DFT code", "values": {"magnetic order": "none", "net spin moment": 0.0, "spin moment of V": 0.0}, "vCPU_hours": 0.22, "longest_run": "Our DFT code, r²SCAN+D3 relaxation (8 atoms, 576 k-points, 5 steps): 17 s on 4 vCPUs (AMD EPYC)"}, {"method": "r²SCAN+D4", "program": "our DFT code", "values": {"magnetic order": "none", "net spin moment": 0.0, "spin moment of V": 0.0}, "vCPU_hours": 0.23, "longest_run": "Our DFT code, r²SCAN+D4 single point with band energies (8 atoms, 676 k-points, bands at 204 k-points): 28 s on 4 vCPUs (AMD EPYC)"}, {"method": "r²SCAN+rVV10", "program": "our DFT code", "values": {"magnetic order": "none", "net spin moment": 0.0, "spin moment of V": 0.0}, "vCPU_hours": 0.22, "longest_run": "Our DFT code, r²SCAN+rVV10 single point (8 atoms, 484 k-points, spin-polarised, light settings): 14 s on 4 vCPUs (AMD EPYC)"}, {"method": "SCAN", "program": "VASP 6.6.1", "values": {"magnetic order": "none", "net spin moment": 0.0, "spin moment of V": 0.0}}], "functionals with a Hubbard U": [{"method": "PBE+U", "program": "our DFT code", "qualified_as": {"net spin moment": "in its own antiferromagnetic order"}, "values": {"magnetic order": "antiferromagnetic", "net spin moment": 0.0, "spin moment of V": 1.15}, "vCPU_hours": 0.98, "longest_run": "Our DFT code, PBE+U single point (8 atoms, 363 k-points, spin-polarised, light settings): 53 s on 4 vCPUs (AMD EPYC)"}], "hybrid functionals": [{"method": "B3LYP", "program": "our DFT code", "values": {"magnetic order": "none", "net spin moment": 0.0, "spin moment of V": 0.0}, "vCPU_hours": 1.8, "longest_run": "Our DFT code, B3LYP single point (8 atoms, 192 k-points, spin-polarised): 2.4 min on 16 vCPUs (AMD EPYC)"}, {"method": "HSE06", "program": "our DFT code", "values": {"magnetic order": "none", "net spin moment": 0.0, "spin moment of V": 0.0}, "vCPU_hours": 2.1, "longest_run": "Our DFT code, HSE06 relaxation (8 atoms, 192 k-points, 5 steps): 3.4 min on 16 vCPUs (Intel Xeon)"}, {"method": "HSE06+D3", "program": "our DFT code", "values": {"magnetic order": "none", "net spin moment": 0.0, "spin moment of V": 0.0}, "vCPU_hours": 1.9, "longest_run": "Our DFT code, HSE06+D3 relaxation (8 atoms, 192 k-points, 5 steps): 3.5 min on 16 vCPUs (Intel Xeon)"}, {"method": "HSEsol", "program": "our DFT code", "values": {"magnetic order": "none", "net spin moment": 0.0, "spin moment of V": 0.0}, "vCPU_hours": 1.3, "longest_run": "Our DFT code, HSEsol relaxation (8 atoms, 192 k-points, 5 steps): 92 s on 16 vCPUs (AMD EPYC)"}, {"method": "PBE0", "program": "our DFT code", "values": {"magnetic order": "none", "net spin moment": 0.0, "spin moment of V": 0.0}, "vCPU_hours": 2.7, "longest_run": "Our DFT code, PBE0 single point (8 atoms, 192 k-points, spin-polarised): 5.1 min on 16 vCPUs (AMD EPYC)"}, {"method": "r²SCAN0", "program": "our DFT code", "values": {"magnetic order": "none", "net spin moment": 0.0, "spin moment of V": 0.0}, "vCPU_hours": 2.4, "longest_run": "Our DFT code, r²SCAN0 single point (8 atoms, 192 k-points, spin-polarised): 4.4 min on 16 vCPUs (AMD EPYC)"}, {"method": "r²SCANh", "program": "our DFT code", "values": {"magnetic order": "none", "net spin moment": 0.0, "spin moment of V": 0.0}, "vCPU_hours": 2.6, "longest_run": "Our DFT code, r²SCANh single point (8 atoms, 192 k-points, spin-polarised): 5.8 min on 16 vCPUs (Intel Xeon)"}]}}